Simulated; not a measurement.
{"formula": "Mn3Cr9S16", "space_group": "R3m", "property": "band gap", "method": {"name": "HSE06, without phonons or spin–orbit coupling", "program": "dft", "known_error": "In our tests on 44 magnetic insulators of 3d metals, HSE06 missed the measured gap, mostly an edge of absorption, by 0.7 eV on average, and was usually too wide."}, "notes": ["The least direct gap is taken within one spin.", "HSE06 can open a false gap in a magnetic chalcogenide, pnictide or intermetallic compound of V, Cr, Fe, Co or Ni that is really a metal, or make a real gap far too wide: in one of our tests three times the measured one.", "Coordinates of k are in the reciprocal axes of the conventional cell.", "The remaining notes are on the crystal's structure and ground state.", "Without a U, r²SCAN can turn an insulating sulfide or selenide with moments into a metal, as r²SCAN did GaV₄S₈ in our tests, though most such metals had no gap in HSE06 either.", "r²SCAN can give a metal moments that are too large, or that the real one lacks, and can choose the wrong order."], "caution": "The crystal's structure or ground state is in some doubt; see the notes after the results.", "values": {"band_gap_eV": 1.11, "gap_type": "indirect", "valence_top_at": "zone-boundary point k = (0, 0, 1.5)", "conduction_bottom_at": "zone-boundary point k = (0, 0.5, 1)", "least_direct_gap_eV": 1.42, "least_direct_gap_at": "zone-boundary point k = (0, 0, 1.5)"}, "structure": {"cell": {"a": 7.168, "c": 34.781}, "sites": [["Mn", "3a", 0, 0, 0], ["Mn", "3a", 0, 0, 0.1244], ["Mn", "3a", 0, 0, 0.4998], ["Cr", "3a", 0, 0, 0.3116], ["Cr", "3a", 0, 0, 0.6245], ["Cr", "3a", 0, 0, 0.8125], ["Cr", "9b", 0.1664, 0.8336, 0.3949], ["Cr", "9b", 0.1663, 0.8337, 0.8958], ["S", "3a", 0, 0, 0.1929], ["S", "3a", 0, 0, 0.4312], ["S", "3a", 0, 0, 0.6916], ["S", "3a", 0, 0, 0.932], ["S", "9b", 0.1515, 0.8485, 0.7684], ["S", "9b", 0.1527, 0.8473, 0.2691], ["S", "9b", 0.1812, 0.8188, 0.022], ["S", "9b", 0.1815, 0.8185, 0.5225]], "relaxed_in": "r²SCAN", "starting_structure": "a guess, made by putting other elements into another crystal's structure, and relaxing or resizing it with learned potentials"}, "ground_state": {"method": "r²SCAN", "program": "dft", "energy_above_hull_meV_per_atom": 13, "band_gap_eV": 0.0, "magnetic_order": "ferrimagnetic", "kind_of_order_is_decided_in_this_method": false}, "notes_on_the_results": {"notes": ["Both edges belong to the majority spin.", "The structure was relaxed as a metal's, since r²SCAN leaves it no gap.", "The remaining notes are on the crystal's structure and ground state.", "The magnetic order is undecided, since the lowest states are too close to rank with confidence.", "The Cr ions lie on a symmetry axis and, by a rough count from the net moment, may have their d level partly filled, and no run started from a Jahn–Teller distortion that alternates from ion to ion. So r²SCAN could have missed a gap that needs such a distortion, or an order of the orbitals or charges.", "The ground state's Fermi level lies about 0.3 eV below a gap of about 0.6 eV, with 1 hole between them for every 28 atoms."]}, "run_times": {"this_property": ["HSE06 single point (28 atoms, 32 k-points, spin-polarised): 1.9 min on 16 vCPUs (AMD EPYC)."]}}